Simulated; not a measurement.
{"formula": "HoPO4", "space_group": "I4_1/amd", "property": "elastic stiffness", "method": {"name": "r²SCAN, from the stresses under strains of about 1% with the atoms relaxed, at 0 K", "program": "our DFT code", "known_error": "In our tests of r²SCAN on semiconductors and insulators without moments, the bulk modulus was typically 6% from the measured one (167 crystals), and the shear modulus 4%, mostly too high (57)."}, "notes": ["The constants are the independent ones, in Voigt's notation, with x along a and y in the plane of a and b.", "The first three moduli are a polycrystal's, as Hill's means of Reuss's and Voigt's bounds, and they give the sound speeds and the Debye temperature. The hydrostatic bulk modulus is a single crystal's, in the limit of zero pressure. The minimum conductivity is Cahill's estimate of what vibrations alone would carry in the same solid fully disordered, at high temperature, and isn't the crystal's.", "An elastically stable crystal can still have unstable vibrations.", "With 4f held in the core, any softening from those electrons' order or their response to a strain is left out. In our tests on 19 such crystals of trivalent lanthanides, eight of them elements, the bulk modulus was typically 4% from the measured one.", "The remaining notes are on the crystal's structure and ground state.", "Ho is calculated as trivalent, with its 4f electrons held in the core, so their moment and levels are left out. Its PAW file is pslibrary's, regenerated with an added f projector that was set by agreement with VASP.", "The gap in r²SCAN is usually too narrow, but the 4f levels that are left out, above all Pr's and Tb's, can really lie inside a wide gap, and make the real one narrower still."], "caution": "Some of these results are doubtful; see the notes after them.", "structure": {"origin_choice": 2, "cell": {"a": 6.862, "c": 5.993}, "sites": [["Ho", "4a", 0, 0.75, 0.125], ["P", "4b", 0, 0.25, 0.375], ["O", "16h", 0, 0.0746, 0.2146]], "relaxed_in": "r²SCAN", "starting_structure": "a measured one from the Crystallography Open Database"}, "values": {"bulk_modulus_GPa": 159, "shear_modulus_GPa": 70.5, "young_modulus_GPa": 184, "poisson_ratio": 0.31, "elastically_stable": true, "elastic_constants_GPa": {"C11": 299, "C12": 32.7, "C13": 104, "C33": 393, "C44": 81.4, "C66": 19.9}, "density_g_per_cm3": 6.12, "hydrostatic_bulk_modulus_GPa": 155, "bulk_modulus_bounds_GPa": [155, 164], "shear_modulus_bounds_GPa": [54.6, 86.5], "universal_anisotropy_index": 3.0, "bulk_over_shear_modulus": 2.26, "young_moduli_along_x_y_z_GPa": [271, 271, 327], "linear_compressibilities_along_x_y_z_per_TPa": [2.66, 2.66, 1.13], "longitudinal_sound_speed_km_per_s": 6.44, "transverse_sound_speed_km_per_s": 3.4, "mean_sound_speed_km_per_s": 3.8, "debye_temperature_K": 497, "minimum_lattice_thermal_conductivity_W_per_m_K": 1.4}, "measured": ["The measured bulk modulus is 152 GPa, at room temperature, by x-ray diffraction under pressure, on a single crystal (Gomis et al., arXiv:1705.10721, 2017).", "The measured isotropic Young's modulus is 170 GPa, on a sintered polycrystal (Hikichi et al., Phosphorus Research Bulletin, 1998).", "The measured isotropic Poisson's ratio is 0.299, on a sintered polycrystal (Hikichi et al., Phosphorus Research Bulletin, 1998).", "A bulk modulus that is fitted to volumes under pressure depends on how fast the fit lets it rise with pressure, and can be off by several per cent. At room temperature it also tends to lie below its value at 0 K.", "Crystals usually soften as they warm, so a modulus that is measured at room temperature tends to lie below the true one at 0 K.", "Measured: bulk modulus 152 GPa (zircon, single crystal, 300 K, high-pressure single-crystal XRD)."], "ground_state": {"method": "r²SCAN", "program": "our DFT code", "energy_above_hull_meV_per_atom": 0, "magnetic_order_without_4f_moments": "none"}, "notes_on_the_results": {"notes": ["The crystal is so anisotropic that its polycrystal's shear modulus, and what follows from that, is only a rough guide.", "The remaining notes are on the crystal's structure and ground state.", "Learned potentials relaxed some other structures of this formula and put them higher, and DFT didn't calculate them, so one may still be lower."]}, "run_times": {"this_property": ["Our DFT code, r²SCAN relaxation in a fixed cell for the elastic constants, 2 runs (12 atoms, 5×5×5 k-mesh, 5 steps): 9 s each on 16 vCPUs.", "Our DFT code, r²SCAN relaxation in a fixed cell for the elastic constants, 2 runs (12 atoms, 5×5×5 k-mesh, 4 steps): 33 to 41 s each on 4 vCPUs (Intel Xeon).", "Together these used 9.7 vCPU-minutes."]}}